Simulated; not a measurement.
{"title": "CH₃F breaking its C–F bond, on bare bixbyite In₂O₃(111)", "sort": "an etchant's dissociation", "process": "chemical etching, by neutral molecules or atoms in a vacuum, with no ions, light or solvent", "equation": "the surface + CH₃F(g) → CH₃ (on 1 O) + F (on 2 In)", "notation": "A star marks an atom that is bound to the rest of the solid, a dot a dangling bond, and (g) one molecule or atom in the gas.", "surface": "bare bixbyite In₂O₃(111).", "molecules": ["CH₃F, fluoromethane"], "series": [{"series": "A molecule breaks one of its bonds on a bare surface (the surface: bare bixbyite In₂O₃(111))", "what_changes": "the etchant", "here": "CH₃F"}, {"series": "A molecule breaks one of its bonds on a bare surface (the etchant: CH₃F)", "what_changes": "the surface and its site", "here": "bare bixbyite In₂O₃(111)"}], "method": {"slab": "The slab was cut from the bulk crystal, with 3 trilayers, of which the lowest is held. Its back is bare and relaxed. For this record DFT relaxed all but the 40 held atoms of the slab's 120 (In₄₈O₇₂), in a periodic cell of 14.32 by 14.32 Å at 120° (1.78 nm²) that is 25 Å high. The cell's sides and the held atoms' places were set beforehand, with our DFT code, another plane-wave PAW code.", "dft": "Plane-wave PAW DFT in VASP 6.6.1, with a cutoff of 500 eV, the Γ point alone, Gaussian smearing of 0.01 eV and a dipole correction. Each gas is one molecule in a box, at the same cutoff. The PAW datasets are VASP's C_GW_new, F_GW_new, H_GW, In_d and O_GW_new, whose projectors are applied in real space on slabs. Structures were converged on r²SCAN+rVV10's own forces, to 0.03 eV/Å unless a doubt says otherwise, by our optimiser, in which a learned potential only chooses the next point. Each energy is then a single point from a fresh start, with its total moment held at a whole number. Where a closed shell on a slab had orbitals that polarise easily, or a narrow gap, a start with opposed moments was tried too, and a triplet if that won, if the gap was narrow or, in r²SCAN+rVV10, if one atom had filled and empty levels close together. A molecule with a small gap was tried at other total moments. Other methods began from r²SCAN+rVV10's moments, and on a slab kept an open shell's total. The lowest state is given, and that search can miss a lower one. The values in HSE06-D3(BJ), rev-vdW-DF2 and RPBE are such single points on r²SCAN+rVV10's structures, and not those methods' own minima or saddles. RPBE has no dispersion term, so can put a state that dispersion binds, as it does a large adsorbed molecule, far too high. Short launches in RPBE start each run, seed its spins, and print the charges of r²SCAN+rVV10's orbitals, which they then hold still. Their energies and forces, of which VASP can warn, aren't used. HSE06's exact exchange is on VASP's coarser grid (PRECFOCK = Fast), which by an estimate puts about 1% of such cases off by 0.02 to 0.05 eV, or over 10% of a small value.", "search": "Paths were searched with the potential PET-MAD (PET-MAD-S 1.6, learned from r²SCAN without spin), with D3(BJ) added. From 9 choices of reacting atoms it relaxed 112 poses with the bonds half made, tried to climb from 17 of them to saddles, and drove the bonds from 10 other starts, and found 11 paths, repeats included. 2 of the lowest paths were then tried in DFT. The record gives one that runs downhill from the gas if there is one, and otherwise the lowest, preferring those without side reactions. Each saddle has a negative curvature in DFT, and was followed down on both sides. A lower path, or another reaction altogether, may exist. Any barrier between the gas and the path's start wasn't searched for in DFT. Beside those counts, a second search from 40 new starts, with another learned potential, offered DFT no further path. The lowest product was sought from poses of the whole gas, and then by 208 relaxations in another learned potential, with the fragments set down at random sites or as in like cases' products. DFT relaxed 4 of the forms that those searches gave. The times that are listed leave out those searches' runs on the potentials.", "zero_point_terms": "They are harmonic, from the vibrations of 13 atoms at and around the reacting bonds, with all the others held. DFT's are from central differences of 0.03 Å, which soften the turning of an X–H, so that a free H₂'s or HF's reads up to about 200i cm⁻¹. "}, "known_errors": ["This sort of step hasn't been checked against measurements. Where 17 saddles from the same search were set against experiments, mostly for small molecules on silicon and metals, r²SCAN+rVV10's energy from the gas was off by 0.38 eV on average (70% of their mean size), and too low in 16. These checks, and any counts of repeated searches, are from calculations in our DFT code, another code. The quickest 26 of 28 steps that were searched afresh in both codes had the same sort of outcome, though in one a search found only a part of the path. Their r²SCAN+rVV10 barriers and other energies differed by a mean 0.018 eV (under 2%), and by at most 0.05 eV but for two reaction energies (0.13 and 0.28 eV), whose searches probably found different products. The other 2 weren't compared.", "In a random 44 steps with a whole barrier, a harder search from another seed moved that by a mean 0.04 eV (3%), and lowered no highest saddle by over 0.05 eV, but in two it found only a barrier 0.3 or 0.5 eV (5 or 48%) higher. Of eight with a partial or stray path, it lowered one by 1.05 eV (75% of those barriers' mean). Of 11 with no barrier, it gave a saddle in one. ", "Energies are electronic ones, extrapolated to no smearing, with no zero-point, thermal or entropy terms and no spin–orbit coupling. They hold for this slab and coverage, and the slab's size wasn't varied for this case.", "The usual search tries only some starts, at nearby pairs of sites, so for a dissociation it can miss a much easier route, such as an attack from another side or by a farther atom."], "reacting_bonds": {"mechanism_searched": "One C–F bond parts. The halves were drawn towards open atoms of the surface, but are free to end anywhere, or to part further.", "site_and_mechanism": "with F drawn to In and C to O", "bonds_to_break": ["F125–C121"], "pairs_that_the_search_drew_together": ["In103–F125", "O118–C121"]}, "outcome": "One saddle was found on the path.", "values": [{"quantity": "barrier", "definition": "The energy of the saddle less that of the path's start.", "eV": {"r²SCAN+rVV10": 1.66, "HSE06-D3(BJ)": 1.89, "rev-vdW-DF2": 1.57, "RPBE": 1.69}, "agreement": "The slab's 3 methods with dispersion span 0.32 eV, or 19% of r²SCAN+rVV10's value.", "zero_point_term_to_add_eV": {"r²SCAN+rVV10": -0.08}}, {"quantity": "saddle's energy from the gas", "definition": "The energy of the saddle less that of the reactants apart. It's negative where the saddle lies below the gas's level.", "eV": {"r²SCAN+rVV10": 0.98, "HSE06-D3(BJ)": 1.32, "rev-vdW-DF2": 1.01, "RPBE": 1.52}, "agreement": "The slab's 3 methods with dispersion agree on the sign, and span 0.34 eV, or 35% of r²SCAN+rVV10's value. RPBE, without dispersion, has the same sign as r²SCAN+rVV10.", "zero_point_term_to_add_eV": {"r²SCAN+rVV10": -0.04}}, {"quantity": "reverse barrier", "definition": "The energy of the saddle less that of the path's end.", "eV": {"r²SCAN+rVV10": 3.18, "HSE06-D3(BJ)": 3.36, "rev-vdW-DF2": 2.94, "RPBE": 2.85}, "agreement": "The slab's 3 methods with dispersion span 0.42 eV, or 13% of r²SCAN+rVV10's value.", "zero_point_term_to_add_eV": {"r²SCAN+rVV10": -0.09}}, {"quantity": "adsorption energy", "definition": "The energy of the path's start less that of the reactants apart. It's negative where the gas binds, before it reacts. Only places near the reacting sites were searched.", "eV": {"r²SCAN+rVV10": -0.68, "HSE06-D3(BJ)": -0.57, "rev-vdW-DF2": -0.56, "RPBE": -0.17}, "agreement": "The slab's 3 methods with dispersion agree on the sign, and span 0.12 eV, or 18% of r²SCAN+rVV10's value. RPBE, without dispersion, has the same sign as r²SCAN+rVV10.", "zero_point_term_to_add_eV": {"r²SCAN+rVV10": 0.04}}, {"quantity": "reaction energy", "definition": "The energy of the path's end less that of the reactants apart. It's negative where the step releases energy. The product is the minimum in which this path ends, and may not be the lowest.", "eV": {"r²SCAN+rVV10": -2.2, "HSE06-D3(BJ)": -2.04, "rev-vdW-DF2": -1.93, "RPBE": -1.34}, "agreement": "The slab's 3 methods with dispersion agree on the sign, and span 0.27 eV, or 12% of r²SCAN+rVV10's value. RPBE, without dispersion, has the same sign as r²SCAN+rVV10.", "zero_point_term_to_add_eV": {"r²SCAN+rVV10": 0.05}}], "rate_constants": {"about": "log₁₀ of rates in s⁻¹ over one saddle at one site, by harmonic transition-state theory. Each takes its method's energies, and r²SCAN+rVV10's quantum vibrations of the atoms that the zero-point terms cover, with those under 50 cm⁻¹ raised to that. The spread is that of the methods with dispersion. It isn't the whole error, since tunnelling, other paths, anharmonic motion and the other atoms' entropy are left out. None is given where a barrier is too low for the theory, or from a molecule that the method binds by under 3kT. They haven't been checked against measurements, and aren't rates of growth or etching.", "tables": [{"of": "From the gas over the saddle. It's for a free site and an ideal gas at 1 Torr, and holds while adsorbed molecules mostly desorb again. None is given where they would mostly fill the site.", "rates": [{"celsius": 25, "log10_per_second": {"r²SCAN+rVV10": null, "HSE06-D3(BJ)": -19.4, "rev-vdW-DF2": -14.1, "RPBE": -22.7}}, {"celsius": 250, "log10_per_second": {"r²SCAN+rVV10": -6.4, "HSE06-D3(BJ)": -9.7, "rev-vdW-DF2": -6.6, "RPBE": -11.6}, "spread_in_decades": 3.3}, {"celsius": 600, "log10_per_second": {"r²SCAN+rVV10": -2.3, "HSE06-D3(BJ)": -4.2, "rev-vdW-DF2": -2.4, "RPBE": -5.4}, "spread_in_decades": 1.9}]}, {"of": "From the path's start over the saddle. The molecule can desorb instead, so this doesn't rank gases by how readily they react.", "rates": [{"celsius": 25, "log10_per_second": {"r²SCAN+rVV10": -14.5, "HSE06-D3(BJ)": -18.3, "rev-vdW-DF2": -12.9, "RPBE": -14.8}, "spread_in_decades": 5.4}, {"celsius": 250, "log10_per_second": {"r²SCAN+rVV10": -2.8, "HSE06-D3(BJ)": -5.0, "rev-vdW-DF2": -1.9, "RPBE": null}, "spread_in_decades": 3.1}, {"celsius": 600, "log10_per_second": {"r²SCAN+rVV10": 3.5, "HSE06-D3(BJ)": 2.2, "rev-vdW-DF2": 4.1, "RPBE": null}, "spread_in_decades": 1.9}]}, {"of": "Backwards from the path's end over the saddle.", "rates": [{"celsius": 25, "log10_per_second": {"r²SCAN+rVV10": -39.1, "HSE06-D3(BJ)": -42.1, "rev-vdW-DF2": -35.1, "RPBE": -33.6}, "spread_in_decades": 7.0}, {"celsius": 250, "log10_per_second": {"r²SCAN+rVV10": -16.3, "HSE06-D3(BJ)": -18.1, "rev-vdW-DF2": -14.1, "RPBE": -13.2}, "spread_in_decades": 4.0}, {"celsius": 600, "log10_per_second": {"r²SCAN+rVV10": -4.2, "HSE06-D3(BJ)": -5.2, "rev-vdW-DF2": -2.8, "RPBE": -2.3}, "spread_in_decades": 2.4}]}]}, "notes": ["A separate search over sites and conformers found no product of this equation alone that lies more than 0.05 eV below this path's."], "states": {"about": "All of these are r²SCAN+rVV10's, unless a key names another method. An atom's number is its place in the cell, and a bonded neighbour is any atom within about 1.3 times the sum of the covalent radii, which at a saddle can be a mere contact. Energies count from the surface before the step, with any arriving gas far away. An imaginary wavenumber is from DFT's curvature along a direction that the optimiser's model gave, so its size is roughly a lower limit. Stiff vibrations are the harmonic ones above 1300 cm⁻¹, of the atoms around the reacting bonds alone. A slab's gap and edges are those of the whole thin slab at its k-points, surface states and underside included, so they aren't the material's own. Where a molecule has no bound empty level, its LUMO is a state of its box. The dipole is the whole cell's, and is positive where its positive end is on top. Bader's charges are from VASP's smooth valence density, in basins that critic2 found, and in tests lay up to 0.23 e from those of our DFT code (about 6% of Si's, and 10% of H's). ", "in_order": [{"state": "the surface before the step", "is": "a minimum", "bonded_neighbours_Å": {"In103": "O118 2.11, O83 2.14, O115 2.16, O85 2.16, O88 2.17", "O118": "In103 2.11, In100 2.16, In95 2.16"}, "bader_charges_e": {"In103": 1.86, "O118": -1.22}, "gap_eV": {"r²SCAN+rVV10": 1.39, "HSE06-D3(BJ)": 2.35}, "band_edges_from_the_vacuum_eV": {"r²SCAN+rVV10": {"highest_filled": -6.52, "lowest_empty": -5.13}, "HSE06-D3(BJ)": {"highest_filled": -7.22, "lowest_empty": -4.87}}, "dipole_e_Å": -0.04}, {"state": "the arriving gas", "is": "a molecule of CH₃F", "lengths_Å": {"F125–C121": 1.39}, "stiff_vibrations_per_cm": [1467, 1481, 1483, 3018, 3108, 3110], "bonded_neighbours_Å": {"C121": "H124 1.09, H122 1.09, H123 1.09, F125 1.39", "F125": "C121 1.39"}, "bader_charges_e": {"C121": 0.56, "F125": -0.67}, "homo_lumo_gap_eV": {"r²SCAN+rVV10": 8.3, "HSE06-D3(BJ)": 9.04}}, {"state": "the path's start", "is": "a minimum", "energy_eV": -0.68, "lengths_Å": {"F125–C121": 1.43, "In103–F125": 2.45, "O118–C121": 3.16}, "stiff_vibrations_per_cm": [1449, 1462, 1488, 3043, 3155, 3168], "bonded_neighbours_Å": {"In103": "O118 2.13, O85 2.15, O83 2.16, O115 2.17, O88 2.17, F125 2.45", "O118": "In103 2.13, In100 2.15, In95 2.16", "C121": "H124 1.09, H123 1.09, H122 1.09, F125 1.43", "F125": "C121 1.43, In103 2.45"}, "bader_charges_e": {"In103": 1.92, "O118": -1.23, "C121": 0.38, "F125": -0.69, "sum over the atoms from the gas": 0.0}, "gap_eV": {"r²SCAN+rVV10": 1.4, "HSE06-D3(BJ)": 2.37}, "dipole_e_Å": 0.37}, {"state": "the saddle", "is": "a saddle", "energy_eV": 0.98, "lengths_Å": {"F125–C121": 2.05, "In103–F125": 2.14, "O118–C121": 2.2}, "imaginary_wavenumber_per_cm": 544, "stiff_vibrations_per_cm": [1402, 1439, 3121, 3292, 3301], "bonded_neighbours_Å": {"In103": "F125 2.14, O85 2.16, O88 2.17, O115 2.17, O118 2.19, O83 2.20", "O118": "In100 2.18, In95 2.19, In103 2.19", "C121": "H124 1.08, H123 1.08, H122 1.08", "F125": "In103 2.14"}, "bader_charges_e": {"In103": 1.97, "O118": -1.15, "C121": 0.08, "F125": -0.7, "sum over the atoms from the gas": -0.16}, "gap_eV": {"r²SCAN+rVV10": 1.4, "HSE06-D3(BJ)": 2.37}, "dipole_e_Å": 0.35}, {"state": "the path's end", "is": "a minimum", "energy_eV": -2.2, "lengths_Å": {"F125–C121": 3.32, "In103–F125": 2.23, "O118–C121": 1.44}, "stiff_vibrations_per_cm": [1457, 1480, 1490, 3004, 3083, 3094], "bonded_neighbours_Å": {"In103": "O85 2.12, O88 2.14, O115 2.16, O83 2.23, O118 2.28, F125 2.23", "O118": "C121 1.44, In100 2.27, In103 2.28, In95 2.33", "C121": "H124 1.09, H123 1.09, H122 1.09, O118 1.44", "F125": "In103 2.23, In97 2.33"}, "bader_charges_e": {"In103": 1.97, "O118": -1.2, "C121": 0.41, "F125": -0.79, "sum over the atoms from the gas": -0.24}, "gap_eV": {"r²SCAN+rVV10": 1.4, "HSE06-D3(BJ)": 2.37}, "dipole_e_Å": 0.11, "other_bonds_since_the_reactants": "In97–F125 formed"}]}, "structures": {"about": "Positions in Å of the reacting groups and the atoms that hold them, with the vacuum along +z. The minima and saddles are r²SCAN+rVV10's. The slab is periodic in its plane, so two bonded atoms may be printed a cell apart.", "the path's start": "O83 12.71 0.95 11.92; O85 10.66 -1.73 12.11; O88 9.05 0.71 12.33; In95 12.52 -2.80 12.88; In97 9.26 -3.30 12.65; In100 14.32 0.00 13.20; In103 11.03 0.18 13.04; O115 10.90 2.25 13.66; O118 12.56 -0.95 14.00; C121 10.45 -0.10 16.20; H122 10.65 0.97 16.19; H123 11.37 -0.68 16.13; H124 9.82 -0.39 17.04; F125 9.70 -0.39 15.01", "the saddle": "O83 12.68 0.92 11.95; O85 10.70 -1.72 12.08; O88 9.03 0.72 12.33; In95 12.52 -2.82 12.83; In97 9.27 -3.26 12.67; In100 14.33 0.01 13.15; In103 10.98 0.16 13.10; O115 10.89 2.27 13.64; O118 12.60 -0.99 14.02; C121 11.77 -1.05 16.05; H122 12.39 -0.17 16.09; H123 12.27 -2.00 15.96; H124 10.86 -1.02 16.63; F125 10.15 -0.78 14.83", "the path's end": "O83 12.63 0.88 12.00; O85 10.85 -1.70 12.03; O88 9.00 0.73 12.29; In95 12.54 -2.90 12.74; In97 9.30 -3.08 12.80; In100 14.35 0.03 13.08; In103 10.87 0.11 13.14; O115 10.85 2.20 13.70; O118 12.61 -1.00 14.10; C121 12.66 -1.20 15.52; H122 12.80 -0.24 16.03; H123 13.49 -1.86 15.77; H124 11.72 -1.66 15.86; F125 9.58 -1.30 14.27"}, "run_times": ["search for the step's paths with the learned potential PET-MAD and D3(BJ) (125 atoms): 2,704 s on 16 vCPUs (AMD EPYC).", "starts for a second search with the learned potential PET-MAD and D3(BJ) (125 atoms): 375 s on 8 vCPUs (AMD EPYC).", "searches for saddles and their ends with a learned potential, and not DFT (125 atoms): 40 s on one shared H100.", "r²SCAN+rVV10 relaxation in VASP, with the learned potential PET-MAD choosing the steps, 8 runs (120 to 125 atoms): 654 to 3,475 s each on 32 vCPUs (AMD EPYC, Intel Xeon).", "r²SCAN+rVV10 single point in VASP, after a rough start in RPBE, 11 runs (120 to 125 atoms): 378 to 1,898 s each on 32 vCPUs (AMD EPYC, Intel Xeon).", "r²SCAN+rVV10 relaxation of a molecule in VASP, with the learned potential PET-MAD choosing the steps (5 atoms): 391 s on 8 vCPUs (AMD EPYC).", "r²SCAN+rVV10 single point of a molecule in VASP, after a rough start in RPBE (5 atoms): 122 s on 8 vCPUs (AMD EPYC).", "r²SCAN+rVV10 search for saddles and their ends in VASP, with the learned potential PET-MAD choosing the steps (125 atoms): 10,612 s on 32 vCPUs (AMD EPYC).", "rev-vdW-DF2 single point of a molecule in VASP, after a rough start in RPBE (5 atoms): 35 s on 8 vCPUs (AMD EPYC).", "RPBE single point of a molecule in VASP, after a rough start in RPBE (5 atoms): 16 s on 8 vCPUs (AMD EPYC).", "HSE06-D3(BJ) single point of a molecule in VASP, after a rough start in RPBE (5 atoms): 29 s on 8 vCPUs (AMD EPYC).", "rev-vdW-DF2 single point in VASP, after a rough start in RPBE, 4 runs (120 to 125 atoms): 483 to 1,348 s each on 16 vCPUs (AMD EPYC, Intel Xeon).", "RPBE single point in VASP, after a rough start in RPBE, 4 runs (120 to 125 atoms): 389 to 1,064 s each on 16 vCPUs (AMD EPYC, Intel Xeon).", "HSE06-D3(BJ) single point in VASP, after a rough start in RPBE, 4 runs (120 to 125 atoms): 1,579 to 10,399 s each on 32 vCPUs (AMD EPYC, Intel Xeon).", "r²SCAN+rVV10 force constants by finite differences in VASP, 4 runs (120 to 125 atoms): 14,040 to 23,672 s each on 32 vCPUs (AMD EPYC, Intel Xeon).", "r²SCAN+rVV10 force constants by finite differences in VASP (5 atoms): 581 s on 8 vCPUs (AMD EPYC)."]}